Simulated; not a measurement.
{"formula": "LiBaYCl6", "space_group": "P-31c", "property": "Bader charges", "method": {"name": "r²SCAN+rVV10, with Bader's analysis of the density", "program": "our DFT code", "known_error": "In our tests on over 100 crystals, our DFT code's and VASP's mean charges of an element differed by 0.01 e in the median, and by about 0.3 e at most, in perchlorates, where our DFT code's match a calculation with all the electrons."}, "notes": ["A Bader charge is not an oxidation state: in a salt it's usually smaller, and in an alloy it also counts how the atoms share the space.", "Our own script averages the atoms' charges, and gives any maximum of the density on a bond between two like atoms of a non-metal or metalloid to those atoms.", "The remaining notes are on the crystal's structure and ground state.", "The gap of a halide in r²SCAN+rVV10 is typically 25 to 35% too narrow, by our tests."], "values": {"mean_charges_e": {"Li": 0.92, "Ba": 1.65, "Y": 2.19, "Cl": -0.79}, "mean_basin_volumes_Å3": {"Li": 3.7, "Ba": 28.0, "Y": 13.9, "Cl": 34.8}}, "structure": {"cell": {"a": 6.715, "c": 13.202}, "sites": [["Li", "2c", "1/3", "2/3", 0.25], ["Ba", "2b", 0, 0, 0], ["Y", "2d", "2/3", "1/3", 0.25], ["Cl", "12i", 0.0076, 0.3725, 0.1368]], "relaxed_in": "r²SCAN+rVV10", "starting_structure": "a calculated one from the Alexandria database"}, "ground_state": {"method": "r²SCAN+rVV10", "program": "our DFT code", "energy_above_hull_meV_per_atom": 51, "magnetic_order": "none"}, "run_times": {"this_property": ["Our DFT code, r²SCAN+rVV10 single point with Bader charges (18 atoms, 75 k-points): 62 s on 4 vCPUs (Intel Xeon)."]}}